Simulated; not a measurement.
{"formula": "C13H18N6O", "space_group": "P-1", "property": "refractive index and optical absorption", "method": {"name": "r²SCAN+rVV10 by independent particles, moved to HSE06's gap, without excitons, local fields, phonons or spin–orbit coupling", "program": "dft", "known_error": "In our tests on three crystals of molecules or rare-gas atoms the refractive index was 6 to 9% too high, partly because their relaxed cells are denser than the measured ones."}, "notes": ["Local fields, which are strong in a molecule or a molecular ion, would lower the index most along its bonds, and can halve the birefringence, though they hardly changed a carbonate's.", "The onsets rest on HSE06's gap, which is too narrow in such crystals, and leave out excitons, which lower a real edge and so take back much of that error, or reverse it. In our two tests, that gap lay 0.3 and 0.4 eV above the measured edge of absorption.", "Coordinates of k are in the reciprocal axes of the conventional cell.", "The remaining notes are on the crystal's structure and ground state.", "In a crystal of molecules, the gap in r²SCAN+rVV10 was typically 35 to 45% narrower than by G₀W₀ in our tests."], "values": {"refractive_index_at_long_wavelengths": 1.77, "electronic_permittivity": 3.14, "refractive_index_at_589_nm": 1.83, "refractive_index_at_589_nm_by_polarisation": {"at 32° from c": 1.63, "at 39° from a": 1.87, "at 14° from b": 1.96}, "birefringence_at_long_wavelengths": 0.271, "birefringence_at_589_nm": 0.322, "abbe_number": 18, "onset_of_direct_absorption_at_1_per_μm_eV": 3.91, "onset_above_band_gap_eV": 0.01, "onset_of_direct_absorption_at_10_per_μm_eV": 4.21, "direct_absorption_at_589_nm_per_μm": 0, "efficiency_of_an_ideal_solar_cell_0.5_μm_thick_by_direct_absorption_percent": 0.1}, "structure": {"cell": {"a": 9.363, "b": 9.374, "c": 9.419, "alpha": 82.58, "beta": 63.58, "gamma": 61.54}, "sites": [["C", "2i", 0.0211, 0.1683, 0.404], ["C", "2i", 0.0581, 0.4218, 0.3274], ["C", "2i", 0.1221, 0.4618, 0.6502], ["C", "2i", 0.2023, 0.7777, 0.8794], ["C", "2i", 0.2233, 0.9952, 0.699], ["C", "2i", 0.2203, 0.7369, 0.0184], ["C", "2i", 0.252, 0.9536, 0.9581], ["C", "2i", 0.2971, 0.1995, 0.3212], ["C", "2i", 0.2847, 0.0868, 0.9678], ["C", "2i", 0.3106, 0.323, 0.9006], ["C", "2i", 0.3345, 0.3287, 0.2822], ["C", "2i", 0.4184, 0.3545, 0.6045], ["C", "2i", 0.4616, 0.331, 0.7469], ["H", "2i", -0.0064, 0.8641, 0.6941], ["H", "2i", 0.0989, 0.0563, 0.4432], ["H", "2i", 0.1123, 0.7598, 0.4996], ["H", "2i", 0.0961, 0.1072, 0.7273], ["H", "2i", 0.1455, 0.3358, 0.6481], ["H", "2i", 0.184, 0.7184, 0.8024], ["H", "2i", 0.2433, 0.9114, 0.6138], ["H", "2i", 0.1898, 0.4426, 0.9312], ["H", "2i", 0.2122, 0.6369, 0.0871], ["H", "2i", 0.3267, 0.0801, 0.0616], ["H", "2i", 0.3331, 1.0266, 0.6482], ["H", "2i", 0.3276, 0.8248, 0.216], ["H", "2i", 0.3519, 0.3008, 0.9972], ["H", "2i", 0.3763, 0.0717, 0.3286], ["H", "2i", 0.4238, 0.2415, 0.5762], ["H", "2i", 0.4595, 0.3297, 0.2516], ["H", "2i", 0.4769, 0.4347, 0.7679], ["H", "2i", 0.4743, 0.629, 0.4969], ["O", "2i", 0.3732, 0.8155, 0.2955], ["N", "2i", 0.1209, 0.2602, 0.3501], ["N", "2i", 0.186, 0.466, 0.2877], ["N", "2i", 0.2225, 0.9151, 0.8421], ["N", "2i", 0.2454, 0.4954, 0.6338], ["N", "2i", 0.2514, 0.8462, 0.0659], ["N", "2i", 0.267, 0.2018, 0.8781]], "relaxed_in": "r²SCAN+rVV10", "starting_structure": "a measured one from the Crystallography Open Database"}, "ground_state": {"method": "r²SCAN+rVV10", "program": "dft", "energy_above_hull_meV_per_atom": 214, "magnetic_order": "none"}, "notes_on_the_results": {"notes": ["Every transition is moved up by 0.83 eV, which makes the least direct gap 3.91 eV, as in HSE06. That is also its band gap, to within 0.02 eV.", "The transition across r²SCAN+rVV10's least direct gap, at a point near k = (0.41, 0.51, −0.06), is weak: its Kane energy 2|p|²/m is 0.24 eV, as a mean over polarisations. The first transition at that point whose mean Kane energy is 1 eV or more lies 0.38 eV higher.", "Some polarisation reaches 1 per μm at 3.91 eV, and at 4.34 eV all of them do, a spread of 0.43 eV. The first polarisation lies at 32° from a and the last nearly perpendicular to the ab plane, 83° apart.", "Up to 11 eV, the mean ε₂, smoothed by 0.1 eV, has peaks of 5.8 at 4.4 eV, 1.5 at 5.8 eV, 1.7 at 6.6 eV and 1.6 at 8.1 eV.", "The remaining notes are on the crystal's structure and ground state.", "Its volume ends 8% smaller than in the measured structure from which it began. The calculation leaves out thermal and zero-point expansion."]}, "run_times": {"this_property": ["HSE06 single point with band energies (76 atoms, 8 k-points, bands at 6 k-points): 42 s on 32 vCPUs (Intel Xeon).", "r²SCAN+rVV10 single point with independent-particle optics (76 atoms, 3×3×3 k-mesh, 274 bands, k·p interpolation between the k-points): 39 s on 16 vCPUs (AMD EPYC).", "r²SCAN+rVV10 single point with independent-particle optics (76 atoms, 3×3×3 k-mesh, 1 k-point for the optics, 102 empty bands): 36 s on 16 vCPUs (Intel Xeon).", "Together these used 42 vCPU-minutes."]}}